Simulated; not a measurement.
{"series": "Permittivity and gap: rutile TiO₂ with n times 2 Al for Ti and 1 O vacancy, in the lowest arrangement found, as a (110) film at −1% biaxial strain", "what_changes": "the share", "about": "These values are gathered from the members' own records, and the series may have further members that aren't given here. A pair of members is compared in the methods that have both. The methods disagree on it if two put it in opposite orders, each by more than any stated margin, and it's otherwise too close to tell if one is within that margin. Signs are counted likewise. A percentage is null where the mean size is within the margin. Agreement between methods doesn't show that they're right.", "quantities": [{"quantity": "1000 over the static permittivity normal to the film", "methods_and_checks": [{"for": ["n = 0"], "about": "DFT in VASP at 0 K, in small ordered cells, from structures that the learned potential PET-MAD proposed. Each functional has its own relaxations. A ferroelectric cell's permittivity is that of one frozen domain. So a dopant or strain that makes it more polar can lower it here, and yet raise it at room temperature, by bringing the Curie point nearer. No such permittivity has a check against measurements. Of the checks against measurements that bear on such cells, r²SCAN+rVV10 passed 1 and missed 3, as the members' records say. Undoped rutile TiO₂ is much too soft here. Its permittivity in r²SCAN+rVV10 is about 270 along a and 440 along c, against a measured 90 and 167 at room temperature, and 115 and 251 at 4 K (Samara and Peercy). So it probably turns polar too readily with strain or dopants. In PBEsol even the stress-free crystal distorts, by its vibration at (½, ½, ¼), which the real one doesn't."}, {"for": ["n = 1 in 16 formula units, Ti₁₄Al₂O₃₁", "n = 1 in 8 formula units, Ti₆Al₂O₁₅"], "about": "DFT in VASP at 0 K, in small ordered cells, from structures that the learned potential PET-MAD proposed. Each functional has its own relaxations. A ferroelectric cell's permittivity is that of one frozen domain. So a dopant or strain that makes it more polar can lower it here, and yet raise it at room temperature, by bringing the Curie point nearer. No such permittivity has a check against measurements. Of the checks against measurements that bear on such cells, r²SCAN+rVV10 passed 1 and missed 4, as the members' records say. It missed the check of changes with doping and alloying. A doped cell is one arrangement in one shape of cell, either of which can decide the sign of a change. Undoped rutile TiO₂ is much too soft here. Its permittivity in r²SCAN+rVV10 is about 270 along a and 440 along c, against a measured 90 and 167 at room temperature, and 115 and 251 at 4 K (Samara and Peercy). So it probably turns polar too readily with strain or dopants. In PBEsol even the stress-free crystal distorts, by its vibration at (½, ½, ¼), which the real one doesn't."}], "members": [{"member": "n = 0", "note": "Its own record lists a doubt.", "r²SCAN+rVV10": 4.7, "PBEsol": 5.9, "LDA": 3.3}, {"member": "n = 1 in 16 formula units, Ti₁₄Al₂O₃₁", "note": "By formal charges, its ions' shifts give a polarisation in µC/cm² of 4.9 in r²SCAN+rVV10, 3 in PBEsol and 6.3 in the LDA. Its own record lists a doubt."}, {"member": "n = 1 in 8 formula units, Ti₆Al₂O₁₅", "note": "As the cell repeats, its added Al atoms form endless sheets of sites under 4.7 Å apart. By formal charges, its ions' shifts give a polarisation in µC/cm² of 14.3 in r²SCAN+rVV10, 15.6 in PBEsol and 13.4 in the LDA. Its own record lists a doubt.", "r²SCAN+rVV10": 36.9, "PBEsol": 39.0, "LDA": 33.9}]}, {"quantity": "1000 over the mean static permittivity", "methods_and_checks": [{"for": ["n = 0"], "about": "DFT in VASP at 0 K, in small ordered cells, from structures that the learned potential PET-MAD proposed. Each functional has its own relaxations. A ferroelectric cell's permittivity is that of one frozen domain. So a dopant or strain that makes it more polar can lower it here, and yet raise it at room temperature, by bringing the Curie point nearer. No such permittivity has a check against measurements. Of the checks against measurements that bear on such cells, r²SCAN+rVV10 passed 1 and missed 3, as the members' records say. Undoped rutile TiO₂ is much too soft here. Its permittivity in r²SCAN+rVV10 is about 270 along a and 440 along c, against a measured 90 and 167 at room temperature, and 115 and 251 at 4 K (Samara and Peercy). So it probably turns polar too readily with strain or dopants. In PBEsol even the stress-free crystal distorts, by its vibration at (½, ½, ¼), which the real one doesn't."}, {"for": ["n = 1 in 16 formula units, Ti₁₄Al₂O₃₁", "n = 1 in 8 formula units, Ti₆Al₂O₁₅"], "about": "DFT in VASP at 0 K, in small ordered cells, from structures that the learned potential PET-MAD proposed. Each functional has its own relaxations. A ferroelectric cell's permittivity is that of one frozen domain. So a dopant or strain that makes it more polar can lower it here, and yet raise it at room temperature, by bringing the Curie point nearer. No such permittivity has a check against measurements. Of the checks against measurements that bear on such cells, r²SCAN+rVV10 passed 1 and missed 4, as the members' records say. It missed the check of changes with doping and alloying. A doped cell is one arrangement in one shape of cell, either of which can decide the sign of a change. Undoped rutile TiO₂ is much too soft here. Its permittivity in r²SCAN+rVV10 is about 270 along a and 440 along c, against a measured 90 and 167 at room temperature, and 115 and 251 at 4 K (Samara and Peercy). So it probably turns polar too readily with strain or dopants. In PBEsol even the stress-free crystal distorts, by its vibration at (½, ½, ¼), which the real one doesn't."}], "members": [{"member": "n = 0", "note": "Its own record lists a doubt.", "r²SCAN+rVV10": 5.7, "PBEsol": 5.3}, {"member": "n = 1 in 16 formula units, Ti₁₄Al₂O₃₁", "note": "By formal charges, its ions' shifts give a polarisation in µC/cm² of 4.9 in r²SCAN+rVV10, 3 in PBEsol and 6.3 in the LDA. Its own record lists a doubt."}, {"member": "n = 1 in 8 formula units, Ti₆Al₂O₁₅", "note": "As the cell repeats, its added Al atoms form endless sheets of sites under 4.7 Å apart. By formal charges, its ions' shifts give a polarisation in µC/cm² of 14.3 in r²SCAN+rVV10, 15.6 in PBEsol and 13.4 in the LDA. Its own record lists a doubt.", "r²SCAN+rVV10": 30.9, "PBEsol": 29.7, "LDA": 30.2}]}, {"quantity": "the permittivity between fields of ±1 MV/cm normal to the film", "methods_and_checks": [{"for": ["n = 0"], "about": "DFT in VASP at 0 K, in small ordered cells, from structures that the learned potential PET-MAD proposed. Each functional has its own relaxations. Of the checks against measurements that bear on such cells, r²SCAN+rVV10 passed none and missed 1, as the members' records say."}, {"for": ["n = 1 in 16 formula units, Ti₁₄Al₂O₃₁", "n = 1 in 8 formula units, Ti₆Al₂O₁₅"], "about": "DFT in VASP at 0 K, in small ordered cells, from structures that the learned potential PET-MAD proposed. Each functional has its own relaxations. Of the checks against measurements that bear on such cells, r²SCAN+rVV10 passed none and missed 1, as the members' records say. A doped cell is one arrangement in one shape of cell, either of which can decide the sign of a change."}], "members": [{"member": "n = 0", "note": "The field switches it in PBEsol. Its own record lists a doubt.", "r²SCAN+rVV10": 240.0, "PBEsol": 287.0, "LDA": 202.0}, {"member": "n = 1 in 16 formula units, Ti₁₄Al₂O₃₁", "note": "The field switches it in r²SCAN+rVV10 and PBEsol. Its own record lists a doubt."}, {"member": "n = 1 in 8 formula units, Ti₆Al₂O₁₅", "note": "As the cell repeats, its added Al atoms form endless sheets of sites under 4.7 Å apart. Its own record lists a doubt.", "r²SCAN+rVV10": 27.4, "PBEsol": 25.6, "LDA": 29.7}]}, {"quantity": "the gap, in eV", "methods_and_checks": [{"for": ["n = 0"], "about": "DFT in VASP at 0 K, in small ordered cells, from structures that the learned potential PET-MAD proposed. Each functional has its own relaxations, but for the hybrids and any G₀W₀, which are on the r²SCAN+rVV10 structures. Of the checks against measurements that bear on such cells, HSE06 passed 1 and missed none, as the members' records say."}, {"for": ["n = 1 in 16 formula units, Ti₁₄Al₂O₃₁", "n = 1 in 8 formula units, Ti₆Al₂O₁₅"], "about": "DFT in VASP at 0 K, in small ordered cells, from structures that the learned potential PET-MAD proposed. Each functional has its own relaxations, but for the hybrids and any G₀W₀, which are on the r²SCAN+rVV10 structures. Of the checks against measurements that bear on such cells, HSE06 passed 1 and missed none, as the members' records say. A doped cell is one arrangement in one shape of cell, either of which can decide the sign of a change."}], "members": [{"member": "n = 0", "note": "Its own record lists a doubt.", "r²SCAN+rVV10": 2.25, "PBEsol": 1.9, "LDA": 1.86, "HSE06": 3.45, "dielectric-dependent hybrid": 3.06}, {"member": "n = 1 in 16 formula units, Ti₁₄Al₂O₃₁", "note": "Its own record lists a doubt.", "r²SCAN+rVV10": 2.35, "PBEsol": 2.0, "LDA": 1.93, "HSE06": 3.54, "dielectric-dependent hybrid": 3.36}, {"member": "n = 1 in 8 formula units, Ti₆Al₂O₁₅", "note": "As the cell repeats, its added Al atoms form endless sheets of sites under 4.7 Å apart. Its own record lists a doubt.", "r²SCAN+rVV10": 2.57, "PBEsol": 2.17, "LDA": 2.14, "HSE06": 3.81, "dielectric-dependent hybrid": 3.81}], "agreement": {"margin": 0.02, "all methods": {"on_each_member's_sign": {"agree": 3, "disagree": 0}, "on_each_pair's_order": {"agree": 3, "disagree": 0}}, "PBEsol against r²SCAN+rVV10": {"on_each_member's_sign": {"agree": 3, "disagree": 0}, "on_each_pair's_order": {"agree": 3, "disagree": 0}, "mean_difference": -0.367, "mean_absolute_difference_as_percent_of_the_mean_size": 15.3, "mean_absolute_difference_in_changes_between_members_as_percent_of_their_mean_size": 15.6}, "LDA against r²SCAN+rVV10": {"on_each_member's_sign": {"agree": 3, "disagree": 0}, "on_each_pair's_order": {"agree": 3, "disagree": 0}, "mean_difference": -0.413, "mean_absolute_difference_as_percent_of_the_mean_size": 17.3, "mean_absolute_difference_in_changes_between_members_as_percent_of_their_mean_size": 12.5}, "HSE06 against r²SCAN+rVV10": {"on_each_member's_sign": {"agree": 3, "disagree": 0}, "on_each_pair's_order": {"agree": 3, "disagree": 0}, "mean_difference": 1.21, "mean_absolute_difference_as_percent_of_the_mean_size": 50.6, "mean_absolute_difference_in_changes_between_members_as_percent_of_their_mean_size": 15.6}, "dielectric-dependent hybrid against r²SCAN+rVV10": {"on_each_member's_sign": {"agree": 3, "disagree": 0}, "on_each_pair's_order": {"agree": 3, "disagree": 0}, "mean_difference": 1.02, "mean_absolute_difference_as_percent_of_the_mean_size": 42.7, "mean_absolute_difference_in_changes_between_members_as_percent_of_their_mean_size": 134.4}}}]}